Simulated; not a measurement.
{"material": "amorphous SiO₂/largely crystalline HfO₂ with an oxide layer of 50% Al and 50% Y", "family": "dipole layers between amorphous silica and largely crystalline hafnia", "design": {"dopant": "Y", "codopant": "Al", "share": 50}, "added_cations_1e14_per_cm2": {"Al": 3.63, "Y": 3.63}, "method": "Learned potentials made this structure. NEP89 quenched the two films, and PET-MAD relaxed them, and then, with every mass set to 25 u, melted the middle of the stack at 5000 K, held it at 3200 K for 4.5 ps, cooled it to 1400 K in 9 ps and then to 100 K, and relaxed it. r²SCAN at 500 eV (PAW, Γ point, dipole correction) then relaxed it for up to 12 steps, towards 0.12 eV/Å. Atoms tagged 0 stayed where the potentials put them, and those tagged 2 moved as one body. The undoped stacks' and crystalline oxides' values were calculated beforehand in the DFT code, with the same PAW files. A threshold shift is the vacuum step of a blank, which is the same stack with a layer of HfO₂, less this stack's.", "check_against_measurements": "This method missed its check: for six elements, differences between mean shifts were 0.32 V off, where 0.25 was allowed and predicting no change gives 0.44. That supports a large change's direction, and not its size. The other quantities are unchecked. Measured with Al alone, in other stacks: +40 mV for each 10¹⁴/cm² (Suarez-Segovia et al., IEEE Electron Device Letters), and +0.12 V for 0.56 nm of its oxide (Zheng et al., IEEE Transactions on Electron Devices, 2022). Measured with Y alone, in other stacks: −0.14 V for 0.1 nm of its oxide, and −0.22 V for 0.7 nm (Zheng et al., IEEE Transactions on Electron Devices, 2022).", "limits": "There is no silicon channel, gate metal or fixed charge, and the layer was put at the interface by hand. The potentials have no explicit long-range electrostatics. PET-MAD's energies favour large dipoles more than r²SCAN's do, so it probably exaggerates differences between layers. The slab's free faces can set its gap. The melt's height is fixed by an assumed volume for each oxide, which the added thickness mostly repeats.", "note": "This is one small glass. Its step scatters from glass to glass by 0.6 to 1.2 V, depending on the layer, so only the mean of many is a prediction. A state's shares are as the DFT code divides it among the atoms, and another division would give other shares.", "zero_of_the_shifts": "The blank only adds HfO₂ to HfO₂, which should shift nothing, yet its vacuum step lies 0.26 ± 0.05 V from that of the stack with no layer, for an unknown cause. So the zero of these shifts is unsure by about that much, and those from the blank were mostly more negative than the measured ones. This layer's mean shift is negative from the blank and positive from the stack with no layer, so the calculation doesn't show which way it moves a threshold.", "threshold_shift_of_all_cells_V": {"mean": -0.181, "standard_error": 0.07, "cells": 128, "mean_from_the_stack_with_no_layer": 0.084}, "r2SCAN": {"vacuum_step_hafnia_less_silica_eV": -1.158, "slab_gap_eV": 4.341, "highest_filled_state_shares": {"O": 0.95, "Si": 0.0, "Hf": 0.04, "Y": 0.0, "Al": 0.0}, "lowest_empty_state_shares": {"O": 0.52, "Si": 0.03, "Hf": 0.24, "Y": 0.19, "Al": 0.03}, "threshold_shift_V": -0.434, "largest_force_left_eV_per_angstrom": 0.103, "dopants": {"Al": {"effective_coordination_number": 3.98, "oxygen_bond_angstrom": 1.786, "share_of_its_oxygens_on_Si": 0.33, "share_of_its_oxygens_on_Hf": 0.67}, "Y": {"effective_coordination_number": 5.27, "oxygen_bond_angstrom": 2.29, "share_of_its_oxygens_on_Si": 0.06, "share_of_its_oxygens_on_Hf": 0.94}}, "Si_O_Si_bridges": 44, "oxygens_on_one_Si": 8, "O_O_bonds": 0}, "structure_from_the_learned_potentials": {"cell_angstrom": [10.5, 10.5, 29.0], "elements": "O O O Si O Si O Si O O O Si Si O Si O Si O O Si O O O Si Si O O O Si Si O Si O Si O Si O Si O Si O O Si O Si O O O O Si O O O O O O O O O O Si O Si O Si O O O O O Si O O O O O Hf O Hf Hf Hf Hf O O O O Hf O O Hf O O Hf O O Hf O O Hf O O O Hf O O O O Hf O Hf Hf O O O Hf O Hf O Hf O Hf O O Hf O O O O O O O O O O Hf Hf O Hf O Hf O O Hf O O Y O Al O O O Al O O O O Y O Al Al O Y O Y", "tags": "00010110010111000001011011011100011010101001101101001010110000110101000111112111221121212222221222112111212122122211121211122221211211212212211211111111111111111111", "positions_angstrom": [[5.747, 2.725, 7.839], [1.735, 3.892, 5.87], [0.318, 4.396, 8.017], [6.179, 3.176, 9.328], [6.294, 5.914, 7.699], [5.16, 4.226, 11.902], [1.807, 3.934, 10.32], [0.259, 4.372, 6.389], [9.318, 0.576, 5.608], [7.481, 7.02, 14.171], [5.131, 6.697, 5.603], [9.687, 8.837, 11.455], [0.698, 4.89, 9.546], [9.389, 2.56, 12.287], [8.843, 1.992, 6.269], [10.344, 5.91, 5.986], [7.461, 5.685, 8.801], [9.013, 8.357, 6.248], [1.593, 8.544, 7.972], [6.815, 8.076, 10.665], [6.5, 4.325, 5.648], [5.746, 8.933, 9.813], [9.913, 10.286, 12.299], [5.953, 2.95, 6.25], [1.584, 7.965, 9.493], [6.187, 7.974, 12.145], [3.918, 0.04, 8.835], [9.979, 4.892, 10.604], [9.088, 6.813, 13.894], [4.26, 8.964, 9.169], [9.634, 3.344, 5.779], [9.035, 6.769, 6.45], [1.346, 0.962, 8.641], [2.252, 3.446, 11.808], [5.937, 2.913, 12.447], [6.416, 5.857, 6.07], [0.413, 8.599, 10.445], [2.049, 9.017, 6.49], [6.318, 1.797, 10.142], [10.226, 0.905, 8.672], [7.089, 6.576, 10.1], [4.352, 7.884, 7.942], [3.193, 3.701, 6.598], [1.377, 6.371, 9.43], [6.043, 6.942, 13.378], [0.735, 9.336, 5.632], [3.04, 8.396, 10.11], [5.825, 5.446, 12.744], [9.304, 1.963, 7.838], [6.132, 1.442, 11.732], [8.743, 6.346, 8.023], [9.842, 10.011, 7.945], [3.584, 4.273, 12.328], [4.4, 3.028, 5.685], [8.27, 8.817, 10.695], [3.531, 5.275, 7.079], [5.229, 4.163, 10.265], [2.537, 8.267, 16.041], [7.236, 1.981, 5.934], [2.794, 10.474, 6.597], [9.833, 9.723, 6.345], [7.792, 6.409, 5.495], [9.103, 1.137, 11.678], [4.924, 0.517, 12.182], [3.943, 6.858, 6.705], [9.608, 1.006, 10.153], [7.516, 4.09, 9.118], [9.323, 5.323, 13.392], [2.828, 7.73, 5.892], [3.059, 2.506, 7.72], [2.815, 0.906, 7.95], [4.416, 8.175, 18.336], [3.88, 2.139, 14.694], [9.157, 10.36, 15.712], [2.482, 2.637, 19.774], [0.5, 5.111, 17.749], [0.558, 5.504, 23.075], [4.537, 10.105, 14.88], [9.343, 3.918, 18.29], [0.504, 1.083, 19.331], [2.309, 8.169, 21.97], [7.557, 5.505, 23.075], [9.722, 2.856, 15.318], [9.139, 0.12, 19.266], [7.558, 6.757, 21.491], [7.224, 8.188, 18.256], [9.307, 8.168, 21.973], [6.589, 0.15, 17.156], [7.556, 4.033, 21.687], [5.804, 2.917, 21.977], [0.556, 9.283, 21.687], [9.306, 4.357, 23.502], [7.559, 0.252, 23.081], [7.555, 1.506, 21.499], [3.981, 0.055, 17.684], [0.557, 0.252, 23.081], [5.812, 9.605, 23.502], [2.307, 4.355, 23.504], [3.279, 0.747, 13.35], [2.36, 0.093, 19.646], [7.56, 9.286, 21.683], [5.787, 2.52, 19.811], [7.67, 6.45, 19.264], [5.777, 5.979, 19.605], [5.802, 1.549, 23.453], [4.751, 7.27, 14.308], [2.305, 6.797, 23.442], [0.522, 6.491, 19.443], [5.807, 6.8, 23.444], [4.056, 5.505, 23.073], [4.969, 1.035, 16.156], [4.054, 4.032, 21.684], [9.305, 9.604, 23.505], [9.309, 1.547, 23.453], [8.253, 1.672, 15.878], [3.963, 2.672, 17.433], [2.399, 9.149, 18.137], [2.304, 1.545, 23.455], [3.938, 6.435, 19.244], [5.804, 4.359, 23.499], [4.092, 1.33, 19.382], [8.117, 2.314, 17.722], [7.921, 5.202, 17.741], [2.305, 2.914, 21.979], [0.557, 6.756, 21.489], [4.057, 6.757, 21.489], [2.31, 9.603, 23.5], [9.398, 5.264, 19.805], [9.31, 6.798, 23.447], [9.383, 7.815, 19.756], [2.283, 7.845, 19.786], [0.557, 1.505, 21.497], [0.749, 10.278, 17.734], [0.698, 7.697, 17.785], [9.305, 2.917, 21.978], [2.211, 3.836, 18.122], [4.054, 1.506, 21.497], [5.81, 8.169, 21.97], [1.959, 4.051, 15.639], [4.059, 0.252, 23.08], [4.062, 9.285, 21.686], [9.235, 2.607, 19.908], [7.438, 1.302, 19.407], [0.557, 4.032, 21.687], [1.075, 3.816, 12.947], [4.222, 4.028, 15.651], [9.679, 7.863, 12.74], [5.825, 9.323, 18.215], [2.454, 9.354, 13.556], [1.337, 1.228, 14.348], [3.449, 5.455, 17.347], [0.881, 2.917, 14.682], [5.832, 10.427, 19.632], [10.051, 7.296, 15.131], [7.572, 0.768, 12.084], [2.256, 5.247, 19.614], [9.296, 9.082, 17.739], [6.396, 2.329, 15.5], [9.922, 4.212, 12.219], [3.64, 8.607, 14.699], [2.537, 1.884, 11.87], [1.312, 6.378, 16.131], [0.567, 2.59, 18.005], [0.376, 9.799, 14.42]]}, "structure_after_r2SCAN": {"cell_angstrom": [10.5, 10.5, 29.0], "elements": "O O O Si O Si O Si O O O Si Si O Si O Si O O Si O O O Si Si O O O Si Si O Si O Si O Si O Si O Si O O Si O Si O O O O Si O O O O O O O O O O Si O Si O Si O O O O O Si O O O O O Hf O Hf Hf Hf Hf O O O O Hf O O Hf O O Hf O O Hf O O Hf O O O Hf O O O O Hf O Hf Hf O O O Hf O Hf O Hf O Hf O O Hf O O O O O O O O O O Hf Hf O Hf O Hf O O Hf O O Y O Al O O O Al O O O O Y O Al Al O Y O Y", "tags": "00010110010111000001011011011100011010101001101101001010110000110101000111112111221121212222221222112111212122122211121211122221211211212212211211111111111111111111", "positions_angstrom": [[5.747, 2.725, 7.839], [1.735, 3.892, 5.87], [0.318, 4.396, 8.017], [6.251, 3.105, 9.294], [6.294, 5.914, 7.699], [5.211, 4.067, 11.784], [1.934, 3.942, 10.219], [0.259, 4.372, 6.389], [9.318, 0.576, 5.608], [7.562, 6.744, 14.034], [5.131, 6.697, 5.603], [9.702, 8.757, 11.4], [0.748, 4.86, 9.533], [9.4, 2.422, 12.37], [8.843, 1.992, 6.269], [10.344, 5.91, 5.986], [7.461, 5.685, 8.801], [9.013, 8.357, 6.248], [1.593, 8.544, 7.972], [6.856, 8.076, 10.616], [6.5, 4.325, 5.648], [5.771, 8.911, 9.772], [9.947, 10.144, 12.272], [5.953, 2.95, 6.25], [1.606, 7.944, 9.48], [6.266, 7.901, 12.104], [3.918, 0.04, 8.835], [10.053, 4.754, 10.614], [9.17, 6.675, 13.771], [4.274, 8.966, 9.162], [9.634, 3.344, 5.779], [9.035, 6.769, 6.45], [1.346, 0.962, 8.641], [2.367, 3.316, 11.648], [5.935, 2.735, 12.341], [6.416, 5.857, 6.07], [0.428, 8.58, 10.384], [2.049, 9.017, 6.49], [6.558, 1.73, 10.054], [10.226, 0.905, 8.672], [7.111, 6.559, 10.097], [4.352, 7.884, 7.942], [3.193, 3.701, 6.598], [1.392, 6.352, 9.424], [6.159, 6.723, 13.198], [0.735, 9.336, 5.632], [3.061, 8.38, 10.1], [6.03, 5.252, 12.5], [9.304, 1.963, 7.838], [6.221, 1.294, 11.592], [8.743, 6.346, 8.023], [9.842, 10.011, 7.945], [3.665, 4.139, 12.301], [4.4, 3.028, 5.685], [8.291, 8.834, 10.605], [3.531, 5.275, 7.079], [5.188, 3.994, 10.169], [2.555, 7.845, 15.451], [7.236, 1.981, 5.934], [2.794, 10.474, 6.597], [9.833, 9.723, 6.345], [7.792, 6.409, 5.495], [9.166, 1.0, 11.701], [5.005, 0.312, 11.794], [3.943, 6.858, 6.705], [9.651, 1.015, 10.165], [7.516, 4.09, 9.118], [9.662, 5.172, 13.484], [2.828, 7.73, 5.892], [3.059, 2.506, 7.72], [2.815, 0.906, 7.95], [4.611, 7.609, 17.69], [4.044, 1.719, 14.267], [9.25, 10.077, 15.27], [2.707, 2.044, 19.188], [0.756, 4.582, 17.157], [0.811, 4.875, 22.459], [4.647, 9.699, 14.348], [9.601, 3.347, 17.608], [0.694, 0.546, 18.697], [2.562, 7.539, 21.354], [7.81, 4.876, 22.459], [9.908, 2.637, 15.16], [9.389, -0.459, 18.596], [7.811, 6.128, 20.875], [7.421, 7.648, 17.641], [9.56, 7.539, 21.357], [6.76, -0.304, 16.633], [7.808, 3.404, 21.071], [6.057, 2.288, 21.361], [0.809, 8.654, 21.071], [9.559, 3.728, 22.886], [7.812, -0.377, 22.465], [7.808, 0.877, 20.883], [4.189, -0.518, 17.125], [0.81, -0.378, 22.465], [6.065, 8.976, 22.886], [2.56, 3.726, 22.888], [3.326, 0.439, 12.923], [2.489, -0.495, 19.013], [7.813, 8.657, 21.068], [6.024, 1.91, 19.2], [7.926, 5.876, 18.633], [6.043, 5.432, 18.986], [6.055, 0.92, 22.837], [4.804, 6.891, 14.044], [2.558, 6.168, 22.826], [0.761, 5.873, 18.86], [6.06, 6.171, 22.828], [4.309, 4.875, 22.457], [5.135, 0.574, 15.661], [4.307, 3.402, 21.068], [9.558, 8.974, 22.889], [9.562, 0.918, 22.837], [8.379, 1.34, 15.318], [4.2, 2.098, 16.945], [2.622, 8.564, 17.586], [2.558, 0.916, 22.839], [4.192, 5.868, 18.646], [6.058, 3.73, 22.883], [4.309, 0.772, 18.796], [8.249, 1.826, 17.185], [8.244, 4.727, 17.056], [2.558, 2.285, 21.364], [0.81, 6.127, 20.873], [4.31, 6.128, 20.873], [2.563, 8.973, 22.884], [9.626, 4.651, 19.174], [9.562, 6.169, 22.831], [9.605, 7.217, 19.133], [2.553, 7.25, 19.212], [0.81, 0.875, 20.882], [0.996, 9.724, 16.914], [0.972, 7.134, 17.274], [9.558, 2.288, 21.362], [2.486, 3.298, 17.532], [4.307, 0.876, 20.881], [6.063, 7.539, 21.354], [2.246, 3.623, 15.268], [4.312, -0.377, 22.464], [4.315, 8.655, 21.07], [9.55, 1.996, 19.268], [7.647, 0.672, 18.789], [0.81, 3.402, 21.071], [1.183, 3.574, 12.786], [4.608, 3.568, 15.162], [9.629, 7.584, 12.493], [6.01, 8.772, 17.605], [2.504, 9.056, 13.113], [1.516, 0.95, 14.055], [3.833, 4.875, 16.841], [1.05, 2.584, 14.448], [6.046, 9.812, 19.06], [10.076, 7.252, 15.004], [7.621, 0.654, 12.114], [2.508, 4.67, 19.033], [9.467, 8.448, 17.133], [6.488, 2.019, 15.078], [10.023, 4.044, 12.209], [3.699, 8.251, 14.18], [2.67, 1.766, 11.549], [1.386, 5.896, 15.536], [0.859, 2.027, 17.371], [0.766, 9.522, 14.613]]}, "run_times": ["melt and quench of 2 cells with the learned potential PET-MAD, 64 runs (164 atoms): 1,967 to 5,320 s each on 4 vCPUs (AMD EPYC, Intel Xeon).", "r²SCAN relaxation, 128 runs (164 atoms): 101 to 835 s each on 16 vCPUs (AMD EPYC, Intel Xeon).", "HSE06 single point, 4 runs (164 atoms): 487 to 615 s each on 16 vCPUs (AMD EPYC)."]}